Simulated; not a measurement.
{"formula": "CrAl5", "space_group": "R-3c", "property": "magnetic ordering temperature, exchange couplings and magnons", "method": {"name": "r²SCAN linear response, with a classical Monte Carlo", "program": "The DFT code and UppASD 6.0.2"}, "notes": ["The spins are turned slightly, with all the electrons free to relax, and the energy is mapped on E = −Σ J e·e over pairs of unit vectors, so a positive J favours parallel spins.", "The model leaves out anisotropy, which can hold a collinear order against a small gain.", "The Curie–Weiss temperature is much rougher than an ordering temperature, and can have the wrong sign where couplings compete.", "A coupling's neighbours are the number of such pairs that an atom of its first site has, on average.", "The remaining notes are on the crystal's structure and ground state.", "r²SCAN puts the magnetic metals Cr, Fe and Co too low in energy beside many of their compounds, so one that has been made can seem unstable, most of all where that element is among its competing phases.", "r²SCAN can give a metal moments that are too large, or that the real one lacks, and can choose the wrong order."], "caution": "Some of these results are doubtful; see the notes after them.", "structure": {"cell": {"a": 4.834, "c": 26.26}, "sites": [["Cr", "6b", 0, 0, 0], ["Al", "12c", 0, 0, 0.1684], ["Al", "18e", 0.3435, 0, 0.25]], "relaxed_in": "r²SCAN", "starting_structure": "a guess, made by putting other elements into another crystal's structure, and relaxing or resizing it with learned potentials"}, "values": {"neel_temperature_K": null, "mean_field_temperature_K": null, "curie_weiss_temperature_K": -1200, "model_keeps_the_order": false, "magnon_bandwidth_meV": null, "mean_spins_with_what_they_induce_μB": {"Cr": 1.43}, "chief_couplings": [{"pair": "Cr–Cr", "distance_Å": 4.83, "neighbours": 6, "spins": "parallel", "J_meV": -25.9}, {"pair": "Cr–Cr", "distance_Å": 5.19, "neighbours": 6, "spins": "opposed", "J_meV": -2.9}, {"pair": "Cr–Cr", "distance_Å": 7.09, "neighbours": 6, "spins": "opposed", "J_meV": -4.6}, {"pair": "Cr–Cr", "distance_Å": 8.37, "neighbours": 6, "spins": "parallel", "J_meV": -7.1}, {"pair": "Cr–Cr", "distance_Å": 8.58, "neighbours": 12, "spins": "opposed", "J_meV": -5.0}, {"pair": "Cr–Cr", "distance_Å": 9.19, "neighbours": 6, "spins": "parallel", "J_meV": -3.8}, {"pair": "Cr–Cr", "distance_Å": 10.38, "neighbours": 6, "spins": "parallel", "J_meV": 3.1}]}, "ground_state": {"method": "r²SCAN", "program": "dft", "energy_above_hull_meV_per_atom": 50, "magnetic_order": "antiferromagnetic"}, "notes_on_the_results": {"notes": ["In this calculation it is a metal.", "All of one atom's couplings add up to: Cr −28.4 meV. In such a sum each counts as positive where it favours this order. The model fades them out between 12 and 24 Å, and each sum is of the faded ones, though the chief couplings are given whole. Couplings that aren't listed change these sums markedly. In the model, parallel spins lie 141 meV per spin above this order, with the structure held.", "Cooled in UppASD, the model ends in another collinear order, 63 meV per spin below this order. In that state the Cr–Cr pairs at 4.83 Å that are parallel in this order have a mean cosine of −0.33, and the Cr–Cr pairs at 8.37 Å that are parallel in this order have a mean cosine of −0.33.", "In a classical Monte Carlo (UppASD) the cooled state orders at 221 K, against 380 K in mean field. Since that state isn't the collinear order that was calculated, neither of its temperatures is given as a value. Couplings from small turns may not hold so far from the calculated order, so they suggest only that turning some spins would lower it.", "The response is on a k-mesh of 500 points, with a smearing of 0.1 eV.", "A metal's distant couplings converge slowly. In our test on 142 metals of up to 16 atoms, by the force theorem, a k-mesh 1.5 times as fine, with the couplings faded out by 36 Å, changed the mean-field temperature by a median 1%. It changed those stiffnesses and magnon speeds that we would give as values by a median 3%, and one in ten by over 14%, and it reversed the order's stability against small turns in 9 of the metals."]}, "run_times": {"this_property": ["r²SCAN single point (12 atoms, 100 k-points, spin-polarised, light settings): 12 s on 4 vCPUs (AMD EPYC).", "r²SCAN single point with exchange couplings (12 atoms, 500 k-points, spin-polarised): 4.3 min on 8 vCPUs (Intel Xeon).", "UppASD, classical Heisenberg Monte Carlo temperature scan with the model's ground state (2 spins and 638 couplings per cell, supercells of some thousands of spins): 8.0 min on 2 vCPUs (AMD EPYC).", "Together these used 51 vCPU-minutes."]}}